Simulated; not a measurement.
{"formula": "Sr6MgW4O18", "space_group": "P1", "property": "relaxed structure and formation energy", "method": {"name": "r²SCAN+U (U = 3 eV on W)", "program": "dft", "known_error": "On oxides and halides with a U in our tests, it missed measured formation enthalpies by 0.03 eV per atom and volumes by 1% on average. Its competing phases and elements may have used any of our builds. Put on one zero, their energies agreed within 0.13 meV per atom in nine of ten, but about one magnetic run in fifty ended in another state."}, "notes": ["The values with spin–orbit coupling rest on a further run, with no atom moved and the spins started along c. All the others leave it out.", "The hull is built from a list of measured and predicted phases of these elements, in the same method. Most of those were relaxed by a learned potential and then loosely by DFT, which in a few left the potential's cell as it was.", "The energies of the metals with a U, and of O₂, F₂ and Cl₂, each have a shift that is fitted to measured formation enthalpies.", "A label such as Sr1 counts that element's sites, in the structure's order.", "The formation energy is relative to fcc Sr (ferromagnetic in r²SCAN, unlike the real metal; the moments lower that metal by about 8 meV per Sr atom), hcp Mg, W's fitted energy and O₂'s fitted energy.", "The formation energy isn't corrected for spin–orbit coupling.", "The gap in r²SCAN+U may be too narrow, but a U on Mo or W can also open a gap in a crystal that is really a metal.", "The magnetic orders were compared without spin–orbit coupling, which is strong on W, and can change which is lowest.", "r²SCAN+U can choose the wrong magnetic order, or give one to a crystal that really has none.", "A U can give moments to a compound with one d electron that really has none, as it does the metal SrVO₃, and VO₂, whose ions really pair."], "caution": "Some of these results are doubtful; see the notes after them.", "values": {"formation_energy_eV_per_atom": -2.79, "energy_above_hull_meV_per_atom": 110, "band_gap_eV": 1.85, "gap_is_direct": false, "least_direct_gap_eV": 1.91, "density_g_per_cm3": 6.24, "volume_Å3_per_atom": 14.45, "magnetic_order": "ferrimagnetic", "kind_of_order_is_decided_in_this_method": true, "net_moment_μB_per_formula_unit": 0.0, "band_gap_with_spin_orbit_eV": 1.75, "dimensions_of_bonding": 3, "is_polar": true, "nearest_neighbours_Å": {"W–O": 1.78, "Mg–O": 1.94, "Sr–O": 2.37}, "neighbours": {"Sr1": "7 O at 2.43 to 3.07 Å [1 more O at 3.29 Å]", "Sr2": "8 O at 2.38 to 2.87 Å", "Sr3": "9 O at 2.57 to 3.12 Å [1 more O at 3.51 Å]", "Sr4": "9 O at 2.44 to 2.89 Å [1 more O at 3.26 Å]", "Sr5": "8 O at 2.45 to 2.75 Å", "Sr6": "7 O at 2.37 to 2.99 Å and 1 Mg at 2.97 Å [2 more O at 3.46 to 3.49 Å]", "Mg": "5 O at 1.94 to 2.23 Å", "W1 and W4": "6 O at 1.78 to 2.15 Å [WO₆ octahedron, uneven bonds, angles 74 to 103°]", "W2 and W3": "6 O at 1.83 to 2.22 Å [WO₆ octahedron, uneven bonds, angles 70 to 120°]", "O1, O2, O4, O7 and O11": "1 W at 1.80 to 1.83 Å and 3 Sr at 2.43 to 2.96 Å", "O3 and O5": "2 W at 1.98 to 2.22 Å (92 to 95° apart) and 3 Sr at 2.56 to 2.78 Å", "O6": "1 W at 1.92 Å, 1 Mg at 2.23 Å and 3 Sr (1 at 2.55, 1 at 2.81 and 1 at 2.87 Å)", "O8": "2 W at 2.06 and 2.10 Å (92° apart) and 3 Sr (1 at 2.38, 1 at 2.75 and 1 at 3.12 Å)", "O9": "1 W at 1.89 Å and 3 Sr (1 at 2.53, 1 at 2.56 and 1 at 2.58 Å)", "O10": "1 W at 1.92 Å, 1 Mg at 2.03 Å and 2 Sr at 2.44 and 2.86 Å", "O12": "2 W at 2.01 and 2.14 Å (92° apart) and 3 Sr (1 at 2.37, 1 at 2.81 and 1 at 3.07 Å)", "O13": "1 Mg at 1.94 Å, 1 W at 1.98 Å and 3 Sr (1 at 2.55, 1 at 2.87 and 1 at 2.99 Å)", "O14": "1 W at 1.87 Å, 1 Mg at 1.99 Å and 2 Sr at 2.67 and 2.69 Å", "O15 and O18": "1 W at 1.78 to 1.81 Å and 2 Sr at 2.44 to 2.72 Å", "O16": "2 W at 2.04 and 2.11 Å (92° apart) and 2 Sr at 2.44 and 2.47 Å", "O17": "2 W at 2.15 and 2.21 Å, 1 Mg at 2.17 Å and 2 Sr at 2.54 and 2.58 Å"}, "shortest_distances_of_other_pairs_Å": {"W–W": 2.98, "Mg–W": 3.05, "Sr–W": 3.33, "Sr–Sr": 3.55}, "lowest_mixture_of_other_formulas": [{"formula": "Sr7W4O19", "space_group": "C2/m", "share_of_atoms": 0.46, "formation_energy_eV_per_atom": -2.918, "structure_is_from": "the Materials Project"}, {"formula": "Sr2MgWO6", "space_group": "I4/m", "share_of_atoms": 0.345, "formation_energy_eV_per_atom": -3.013, "structure_is_from": "the Materials Project"}, {"formula": "SrWO4", "space_group": "I4_1/a", "share_of_atoms": 0.184, "formation_energy_eV_per_atom": -2.828, "structure_is_from": "the Materials Project"}, {"formula": "W", "share_of_atoms": 0.011}], "energy_above_that_mixture_meV_per_atom": 110}, "structure": {"cell": {"a": 6.807, "b": 7.147, "c": 8.96, "alpha": 78.31, "beta": 79.19, "gamma": 85.99}, "sites": [["Sr", "1a", 0, 0, 0], ["Sr", "1a", 0.1011, 0.9111, 0.5219], ["Sr", "1a", 0.2583, 0.3801, 0.2564], ["Sr", "1a", 0.4357, 0.2125, 0.7611], ["Sr", "1a", 0.6226, 0.6235, 0.4462], ["Sr", "1a", 0.7555, 0.5055, 0.0221], ["Mg", "1a", 0.6294, 0.7957, 0.768], ["W", "1a", 0.0116, 0.4344, 0.6381], ["W", "1a", 0.217, 0.6228, 0.8411], ["W", "1a", 0.5129, 0.9362, 0.137], ["W", "1a", 0.6882, 0.1003, 0.3608], ["O", "1a", 0.0111, 0.5929, 0.4504], ["O", "1a", 0.0852, 0.6167, 0.0402], ["O", "1a", 0.0804, 0.3456, 0.8521], ["O", "1a", 0.1483, 0.2318, 0.5745], ["O", "1a", 0.2868, 0.5682, 0.6293], ["O", "1a", 0.3065, 0.8808, 0.7786], ["O", "1a", 0.3107, 0.0854, 0.0618], ["O", "1a", 0.4225, 0.966, 0.3634], ["O", "1a", 0.4878, 0.6684, 0.1926], ["O", "1a", 0.4858, 0.5513, 0.8713], ["O", "1a", 0.5467, 0.3001, 0.4277], ["O", "1a", 0.6248, 0.2042, 0.1492], ["O", "1a", 0.6719, 0.9257, 0.9292], ["O", "1a", 0.703, 0.9333, 0.5492], ["O", "1a", 0.7576, 0.366, 0.6741], ["O", "1a", 0.7709, 0.8863, 0.2401], ["O", "1a", 0.932, 0.6733, 0.7524], ["O", "1a", 0.9422, 0.1828, 0.3143]], "relaxed_in": "r²SCAN+U (U = 3 eV on W)", "before_relaxation": {"source": "a calculated one from the Alexandria database", "space_group": "P1", "cell": {"a": 6.878, "b": 7.27, "c": 9.169, "alpha": 77.88, "beta": 79.36, "gamma": 86.94}, "sites": [["Sr", "1a", 0, 0, 0], ["Sr", "1a", 0.1028, 0.9161, 0.518], ["Sr", "1a", 0.2406, 0.3965, 0.2628], ["Sr", "1a", 0.4316, 0.2131, 0.758], ["Sr", "1a", 0.6224, 0.618, 0.4415], ["Sr", "1a", 0.745, 0.5093, 0.0176], ["Mg", "1a", 0.6239, 0.7976, 0.7618], ["W", "1a", 0.0119, 0.4372, 0.6348], ["W", "1a", 0.2119, 0.6218, 0.8365], ["W", "1a", 0.5181, 0.9324, 0.1298], ["W", "1a", 0.6889, 0.0941, 0.3527], ["O", "1a", 0.009, 0.5925, 0.4441], ["O", "1a", 0.0803, 0.6172, 0.0361], ["O", "1a", 0.0821, 0.3444, 0.8476], ["O", "1a", 0.1483, 0.2353, 0.5696], ["O", "1a", 0.2868, 0.5712, 0.6227], ["O", "1a", 0.304, 0.8832, 0.772], ["O", "1a", 0.3162, 0.0773, 0.0491], ["O", "1a", 0.4224, 0.9649, 0.3539], ["O", "1a", 0.4824, 0.6623, 0.1909], ["O", "1a", 0.4838, 0.5496, 0.864], ["O", "1a", 0.553, 0.2992, 0.4135], ["O", "1a", 0.6448, 0.1954, 0.1359], ["O", "1a", 0.6794, 0.9128, 0.926], ["O", "1a", 0.7022, 0.9289, 0.5437], ["O", "1a", 0.7553, 0.3622, 0.6703], ["O", "1a", 0.7729, 0.8773, 0.2376], ["O", "1a", 0.9331, 0.6708, 0.7457], ["O", "1a", 0.9487, 0.1748, 0.3127]]}}, "notes_on_the_results": {"notes": ["DFT reaches this structure both by itself and after a learned potential has taken the relaxation's first steps. No distortion of lower symmetry was looked for, except any that an order of spins or orbitals brings, so the crystal may be unstable against one.", "Through its 7 to 9 O, each Sr shares faces with 0 to 2 Sr, 0 to 1 Mg and 1 to 2 W, edges with 2 to 3 Sr, 0 to 1 Mg and 1 to 2 W, and corners with 4 to 8 Sr, 0 to 2 Mg and 3 W. Through its 5 O, Mg shares a face with 1 Sr, edges with 2 Sr and 1 W, and corners with 5 Sr and 4 W. Through its 6 O, each W shares faces with 2 to 3 Sr and 1 W, edges with 1 to 3 Sr and 0 to 1 Mg, and corners with 4 to 5 Sr and 1 Mg.", "Another structure of this formula, one from the Materials Project in space group P1 too but with its atoms arranged differently, lies 23 meV per atom above the crystal.", "The lowest calculated mixture of competing phases rests on the fitted energy of W, with which that metal's compounds are usually off by 0.1 eV for each of its atoms, and seldom by over 0.3. Alloys and other metal-rich compounds of W are left out in r²SCAN+U, and one of them might lower the mixture.", "Its opposed W moments are equal, as in an antiferromagnet, and it counts as ferrimagnetic only because no symmetry relates their sites.", "Occupations of the d shells' natural orbitals, out of 1 for each spin, with U = 3 eV on W: W1, 0.40 × 2, 0.36 × 2, 0.34 in both spins; W2, majority 0.97, 0.39, 0.35, 0.33, 0.32 and minority 0.37, 0.35, 0.30, 0.29, 0.21; W3, majority 0.97, 0.38, 0.37, 0.31, 0.30 and minority 0.36, 0.35, 0.29, 0.28, 0.20; W4, majority 0.40, 0.39, 0.36, 0.35, 0.33 and minority 0.40, 0.39, 0.35, 0.34, 0.33.", "The electrons with a U may settle in several states, and this is the lowest that a search found in this cell.", "The band gap is indirect, from the zone-boundary point k = (0.5, 0.5, 0.5) to Γ. Both edges of the gap belong to the spin of the negative moments. The least direct gap within one spin lies at the zone-boundary point k = (0.5, 0.5, 0.5). Here k is in the reciprocal axes of the conventional cell."]}, "run_times": {"relaxation_and_ground_state": ["The learned potential PET-MAD, first guess at the structure, which DFT may not use (29 atoms): 24 s on 4 vCPUs (AMD EPYC).", "r²SCAN+U single point, 31 runs: from 12 s (29 atoms, 18 k-points, spin-polarised, light settings) to 1.9 min (58 atoms, 56 k-points, spin-polarised) on 16 vCPUs (AMD EPYC), summing to 20 min.", "r²SCAN+U search for the lowest filling of the orbitals, 3 runs (29 atoms, 8 k-points, spin-polarised, light settings): 44 s to 7.5 min each on 4 vCPUs (AMD EPYC), summing to 13 min.", "r²SCAN+U relaxation, 2 runs (29 atoms, spin-polarised): 49 s (18 k-points, 10 steps) and 2.5 min (48 k-points, 12 steps) on 16 vCPUs (AMD EPYC).", "r²SCAN+U single point with band energies, 3 runs (29 atoms, spin-polarised): from 20 s (18 k-points, bands at 17 k-points) to 2.2 min (112 k-points, bands at 105 k-points) on 16 vCPUs (AMD EPYC), summing to 4.2 min.", "r²SCAN+U+SOC single point with band energies, 2 runs (29 atoms, 18 k-points): 64 s (bands at 17 k-points) and 71 s (with a search for the band edges over many further k-points) on 16 vCPUs (AMD EPYC).", "Together these used 8.8 vCPU-hours."]}}